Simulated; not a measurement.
{"formula": "Y3Os4Si12", "space_group": "Cmce", "property": "orbital make-up of the electronic states", "method": {"name": "r²SCAN, with Löwdin's projections of the states", "program": "our DFT code", "known_error": "In our tests on 61 crystals, our DFT code and VASP agreed within 0.05 eV on a centre and 1 point on a share nine times in ten, but another choice of orbitals often changes a share by 10 to 60% of itself, and typically moves a centre by 0.1 eV, or by 0.3 for an early metal's d and 0.7 for a metal's p."}, "notes": ["Our DFT code projects the states on free atoms' orbitals, made orthogonal by Löwdin's method, and our own script averages over energy, so counts and shares are approximate.", "A shell's centre is the mean energy of the middle 80% of its filled states, over all its element's atoms, and its marks are the means around their 10% and 90% points. Its count includes its share of the bonds, so a formally empty shell has one too.", "Energies are from the Fermi level, and states are counted down to −12 eV, or −17 for Y 4d and Si 3p. A shell may have gaps between its marks, so its centre is a mean and needn't be a level. Weight in a distant band can pull a mark far out, and the centre too.", "Densities of states are of both spins, and are converged to about 5%, except beside narrow peaks and in dips. Those at the Fermi level are averaged over about 0.1 eV, so beside a steep edge they take in its tail.", "The rest of the states lies in shells that aren't named, such as most elements' outer s, or in no orbital, as between the atoms. Most metals' empty p shells aren't projected on, so their neighbours' counts and shares take in part of that weight.", "The d shell of Y is wide enough to take in part of the neighbours' states, so its weight in the filled states and at the Fermi level can be too high.", "These states are calculated without spin–orbit coupling, which would split Os 5d."], "structure": {"cell": {"a": 18.494, "b": 8.134, "c": 8.138}, "sites": [["Y", "4a", 0, 0, 0], ["Y", "8e", 0.25, 0.2478, 0.25], ["Os", "8d", 0.1686, 0, 0], ["Os", "8f", 0, 0.1274, 0.6276], ["Si", "8d", 0.2948, 0, 0], ["Si", "8f", 0, 0.1665, 0.3338], ["Si", "16g", 0.1172, 0.0028, 0.7267], ["Si", "16g", 0.1172, 0.2267, 0.5045]], "relaxed_in": "r²SCAN", "starting_structure": "a calculated one from the Materials Project"}, "values": {"filled_shells": {"Y 4d": {"electrons_per_atom": 2.2, "centre_eV": -3.89, "lower_mark_eV": -9.0, "upper_mark_eV": -1.2}, "Os 5d": {"electrons_per_atom": 7.3, "centre_eV": -3.59, "lower_mark_eV": -6.4, "upper_mark_eV": -1.5}, "Si 3p": {"electrons_per_atom": 2.7, "centre_eV": -4.87, "lower_mark_eV": -9.7, "upper_mark_eV": -1.7}}, "states_at_the_fermi_level_per_eV_per_atom": 0.2, "mean_states_per_eV_per_atom_in_ranges_from_the_fermi_level": {"−1.5 to 0 eV": 0.24, "−0.3 to 0 eV": 0.19, "0 to 0.3 eV": 0.19, "0 to 1.5 eV": 0.39}, "shares_at_the_fermi_level_percent": {"Si 3p": 36, "Os 5d": 26, "Y 4d": 21, "the rest": 17}, "states_at_the_fermi_level_per_eV_per_atom_of_its_element": {"Y 4d": 0.26, "Os 5d": 0.24, "Si 3p": 0.11}}, "ground_state": {"method": "r²SCAN", "program": "our DFT code", "energy_above_hull_meV_per_atom": 22, "magnetic_order": "none"}, "notes_on_the_results": {"notes": ["Within 1.5 eV of the Fermi level the density of states, per eV and atom and averaged over about 0.1 eV, is highest (0.58) at the upper end of that range. Within 1.5 eV of the Fermi level it is lowest (0.087) at −0.30 eV."]}, "run_times": {"this_property": ["Our DFT code, r²SCAN single point with density of states (38 atoms, 5×5×5 k-mesh, 648-point k-mesh for the density of states): 1.9 min on 16 vCPUs (AMD EPYC)."]}}